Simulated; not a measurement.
{"title": "Next cycle's ligand exchange, on α-cristobalite SiO₂(101) with 4.9 single silanols per nm²: first GeCl₄ binds at O–H and loses Cl as HCl; then H₂O replaces the grafted group's Cl with OH, releasing HCl (three times); and in this step TiCl₄ binds at the grafted group's O–H and loses Cl as HCl", "sort": "next cycle's ligand exchange", "process": "Steps of this sort occur in a precursor's half-cycle of atomic layer deposition. These molecules and this surface are one of many combinations that were calculated for comparison, and need not be a working process.", "equation": "Ge–O–H* + TiCl₄ → Ge–O–TiCl₃* + HCl", "notation": "A star marks what is bound to the surface. The atoms before a grafted atom count the surface's hydrogens that its ligands have taken, and it may be bonded to more.", "surface": "α-cristobalite SiO₂(101) with 4.9 single silanols per nm², carrying the product of O–H* + GeCl₄ → O–GeCl₃* + HCl, and then of O–GeCl₃* + H₂O → O–GeCl₂(OH)* + HCl, and then of O–GeCl₂(OH)* + H₂O → O–GeCl(OH)₂* + HCl, and then of O–GeCl(OH)₂* + H₂O → O–Ge(OH)₃* + HCl. Its Ge atom is bonded to one O of the face's own", "molecules": ["GeCl₄, germanium tetrachloride", "H₂O, water", "TiCl₄, titanium tetrachloride", "HCl, hydrogen chloride"], "series": [{"series": "on α-cristobalite SiO₂(101) with 4.9 single silanols per nm²: first GeCl₄ binds at O–H and loses Cl as HCl; then H₂O replaces the grafted group's Cl with OH, releasing HCl (three times); and in this step MCl₄ binds at the grafted group's O–H and loses Cl as HCl", "what_changes": "the central atom M", "here": "Ti"}, {"series": "on α-cristobalite SiO₂(101) with 4.9 single silanols per nm²: first GeCl₄ binds at O–H and loses Cl as HCl; then H₂O replaces the grafted group's Cl with OH, releasing HCl (three times); and in this step TiL₄ binds at the grafted group's O–H and loses L as HL", "what_changes": "the ligand L", "here": "Cl"}, {"series": "on α-cristobalite SiO₂(101) with 4.9 single silanols per nm², at a grafted M–OH: TiCl₄ binds at O–H and loses Cl as HCl", "what_changes": "the hydroxide or amide that is grafted beneath", "here": "Ge(OH)₃"}], "method": {"slab": "The slab was cut from the bulk crystal, with two sheets of tetrahedra. Its lowest layers are held at the bulk's places, and their cut bonds are capped with H. Its top was annealed with the learned potential PET-MAD-S 1.6, and r²SCAN+rVV10 then chose among several forms. The cell has r²SCAN+rVV10's own lattice constants. For this record DFT relaxed all but the 40 held atoms of the slab's 118 (GeSi₃₂H₁₈O₆₇), in a periodic cell of 12.86 by 12.86 Å at 99° (1.63 nm²) that is 25 Å high. Any DFT that went into making the slab beforehand, as for its lattice constants, was done in our DFT code, another plane-wave PAW code.", "dft": "Plane-wave PAW DFT in VASP 6.6.1, with a cutoff of 500 eV, the Γ point alone, Gaussian smearing of 0.01 eV and a dipole correction. Each gas is one molecule in a box, at the same cutoff. The PAW datasets are VASP's Cl_h, Ge_d, H_GW, O_GW_new, Si and Ti_sv_GW, whose projectors are applied in real space on slabs. Structures were converged on r²SCAN+rVV10's own forces, to 0.03 eV/Å unless a doubt says otherwise, by our optimiser, in which a learned potential only chooses the next point. Each energy is then a single point from a fresh start, with its total moment held at a whole number. Where a closed shell on a slab had orbitals that polarise easily, or a narrow gap, a start with opposed moments was tried too, and a triplet if that won, if the gap was narrow or, in r²SCAN+rVV10, if one atom had filled and empty levels close together. A molecule with a small gap was tried at other total moments. Other methods began from r²SCAN+rVV10's moments, and on a slab kept an open shell's total. The lowest state is given, and that search can miss a lower one. The values in HSE06-D3(BJ), rev-vdW-DF2 and RPBE are such single points on r²SCAN+rVV10's structures, and not those methods' own minima or saddles. RPBE has no dispersion term, so can put a state that dispersion binds, as it does a large adsorbed molecule, far too high. Short launches in RPBE start each run, seed its spins, and print the charges of r²SCAN+rVV10's orbitals, which they then hold still. Their energies and forces, of which VASP can warn, aren't used.", "search": "Paths were searched with the potential PET-MAD (PET-MAD-S 1.6, learned from r²SCAN without spin), with D3(BJ) added. From 8 choices of reacting atoms it relaxed 224 poses with the bonds half made, tried to climb from 32 of them to saddles, and drove the bonds from 20 other starts, and found 40 paths, repeats included. The choices were of these sorts: at an OH bonded to one Ge, with that group's own hydrogen; at an OH bonded to one Ge, with the proton of a neighbour, an OH bonded to one Ge. A second learned potential made 161 further searches for saddles and relaxed 200 poses of the adsorbed gas. 7 of the lowest paths were then tried in DFT. The record gives one that runs downhill from the gas if there is one, and otherwise the lowest, preferring those without side reactions. Each saddle has a negative curvature in DFT, and was followed down on both sides. A lower path, or another reaction altogether, may exist. Any barrier between the gas and the path's start wasn't searched for in DFT.", "clusters": "A value “on a cluster” is the slab's in HSE06-D3(BJ), plus the named method's less HSE06-D3(BJ)'s on H4Cl4GeO2Ti, which is cut from each structure around the reacting atoms, with H on its 2 cut bonds. A gas is its own cluster. Those runs are PySCF's, all-electron and scalar-relativistic (X2C), with density fitting and no counterpoise correction. The functionals are in x2c-TZVPPall with added diffuse functions, and the VV10 and rVV10 terms are evaluated on densities that were converged without them. CCSD(T) is on restricted Hartree–Fock orbitals in x2c-TZVPPall, with a frozen core, and without the empty natural orbitals that MP2 and HSE06 hardly fill. MP2 adds those orbitals and the step to x2c-QZVPPall with diffuse functions, without extrapolating. Whatever the cluster leaves out, such as most of a molecule's binding by dispersion, stays the hybrid's. As a test of the cut, the change from r²SCAN+rVV10 to HSE06-D3(BJ) in the barrier differs by 0.01 eV between cluster and slab, or 1% of that value. In six other cases, ωB97M-V's values on a cluster lay a mean 0.07 eV (6%) from its values on the whole slab in our DFT code, mostly binding more, and 0.19 eV (25%) for one adsorption.", "zero_point_terms": "They are harmonic, from the vibrations of 8 atoms at and around the reacting bonds, with all the others held. Each is for r²SCAN+rVV10's own states, and needn't suit a method whose value is between others. DFT's are from central differences of 0.03 Å, which soften the turning of an X–H, so that a free H₂'s or HF's reads up to about 200i cm⁻¹. "}, "known_errors": ["This sort of step missed our check against measurements. Against 4 measured apparent activation energies, of silanes with silica's OH and of water with Al–CH₃, with zero-point terms added, r²SCAN+rVV10 was off by 0.27 eV on average (31% of their mean size), and too low in 2. On the same structures the error was 0.26 eV (30%) in HSE06-D3(BJ), 0.28 eV (33%) in rev-vdW-DF2, 0.48 eV (56%) in RPBE. Of 5 differences over 0.3 eV between those cases, r²SCAN+rVV10 had the right sign in 3, and was off by 0.45 eV (55%) on average. One reference was measured in supercritical CO₂, and one is our slope through two measured rates. No barrier of a metal precursor, or on a nitride, was checked. As a rough test of energies, one molecule's ligand exchanges in r²SCAN+rVV10 released this share of a whole cycle's measured heat, which includes the film's condensation: 72% for Al₂O₃. These checks, and any counts of repeated searches, are from calculations in our DFT code, another code. On our DFT code's structures for 81 cases, VASP's barriers and energies differed from that code's by a mean 0.016 eV in r²SCAN+rVV10 (1.4% of their mean size), by 0.009 eV or less in HSE06-D3(BJ) and RPBE (under 1%), and by 0.031 eV in rev-vdW-DF2 (3%). In the 38 quickest of 64 cases that were repeated whole, r²SCAN+rVV10's values differed by a median 0.013 eV (1%). But three of those searches ended with another path or site, and had values up to fourfold, or 1.5 eV, apart.", "In 97 random steps of this kind, searched with one potential, a second search with twice the tries found a path more than 0.1 eV lower, or one with no barrier, in 16, where barriers averaged 0.9 eV. Three slower ones hadn't ended, and neither search can find a mechanism that wasn't among its routes.", "In our DFT code, a finer k-mesh moved barriers and reaction energies by under 0.01 eV on average (under 1%), and by 0.17 eV at most.", "Energies are electronic ones, extrapolated to no smearing, with no zero-point, thermal or entropy terms and no spin–orbit coupling. They hold for this slab and coverage, and the slab's size wasn't varied for this case."], "reacting_bonds": {"site_and_mechanism": "at an OH bonded to one Ge, with that group's own hydrogen", "bonds_to_form": ["H118–Cl121", "Ti119–O117"], "bonds_to_break": ["O117–H118"], "bonds_free_to_break_or_stay": ["Ti119–Cl121"]}, "outcome": "One saddle was found on the path.", "values": [{"quantity": "barrier", "definition": "The energy of the saddle less that of the adsorbed complex. The path itself starts 0.13 eV above the latter, and no barrier between those two was calculated.", "eV": {"r²SCAN+rVV10": 0.78, "CCSD(T) on a cluster": 0.87, "HSE06-D3(BJ)": 0.8, "rev-vdW-DF2": 0.69, "RPBE": 0.57, "ωB97M-V on a cluster": 0.9}, "agreement": "The slab's 3 methods with dispersion span 0.11 eV, or 14% of r²SCAN+rVV10's value.", "zero_point_term_to_add_eV": {"r²SCAN+rVV10": -0.17}}, {"quantity": "saddle's energy from the gas", "definition": "The energy of the saddle less that of the reactants apart. It's negative where the saddle lies below the gas's level.", "eV": {"r²SCAN+rVV10": -0.04, "CCSD(T) on a cluster": 0.01, "HSE06-D3(BJ)": -0.06, "rev-vdW-DF2": 0.03, "RPBE": 0.92, "ωB97M-V on a cluster": 0.0}, "agreement": "The slab's 3 methods with dispersion lie on both sides of zero, and span 0.09 eV. RPBE, without dispersion, has the opposite sign to r²SCAN+rVV10.", "zero_point_term_to_add_eV": {"r²SCAN+rVV10": -0.15}}, {"quantity": "reverse barrier", "definition": "The energy of the saddle less that of the path's end.", "eV": {"r²SCAN+rVV10": 0.73, "CCSD(T) on a cluster": 0.94, "HSE06-D3(BJ)": 0.81, "rev-vdW-DF2": 0.72, "RPBE": 0.81, "ωB97M-V on a cluster": 0.92}, "agreement": "The slab's 3 methods with dispersion span 0.09 eV, or 12% of r²SCAN+rVV10's value.", "zero_point_term_to_add_eV": {"r²SCAN+rVV10": -0.06}}, {"quantity": "largest rise", "definition": "Each method's own largest rise from one state to a later one, between the reactants and the products, among the states that it calculated. In r²SCAN+rVV10 it's from the adsorbed complex to the saddle.", "eV": {"r²SCAN+rVV10": 0.78, "CCSD(T) on a cluster": 0.87, "HSE06-D3(BJ)": 0.8, "rev-vdW-DF2": 0.69, "RPBE": 0.92, "ωB97M-V on a cluster": 0.9}, "agreement": "The slab's 3 methods with dispersion span 0.11 eV, or 14% of r²SCAN+rVV10's value.", "zero_point_term_to_add_eV": {"r²SCAN+rVV10": -0.17}}, {"quantity": "adsorption energy", "definition": "The energy of the adsorbed complex less that of the reactants apart. It's negative where the gas binds, before it reacts. Only places near the reacting sites were searched.", "eV": {"r²SCAN+rVV10": -0.82, "CCSD(T) on a cluster": -0.86, "HSE06-D3(BJ)": -0.86, "rev-vdW-DF2": -0.66, "RPBE": 0.35, "ωB97M-V on a cluster": -0.9}, "agreement": "The slab's 3 methods with dispersion agree on the sign, and span 0.20 eV, or 24% of r²SCAN+rVV10's value. RPBE, without dispersion, has the opposite sign to r²SCAN+rVV10.", "zero_point_term_to_add_eV": {"r²SCAN+rVV10": 0.02}}, {"quantity": "reaction energy", "definition": "The energy of the products apart less that of the reactants apart. It's negative where the step releases energy. The surface after was relaxed from this path's end, and may not be in its lowest form.", "eV": {"r²SCAN+rVV10": -0.25, "CCSD(T) on a cluster": -0.42, "HSE06-D3(BJ)": -0.35, "rev-vdW-DF2": -0.19, "RPBE": 0.33, "ωB97M-V on a cluster": -0.41}, "agreement": "The slab's 3 methods with dispersion agree on the sign, and span 0.16 eV, or 64% of r²SCAN+rVV10's value. RPBE, without dispersion, has the opposite sign to r²SCAN+rVV10.", "zero_point_term_to_add_eV": {"r²SCAN+rVV10": -0.14}}, {"quantity": "reaction energy before anything leaves", "definition": "The energy of the path's end less that of the reactants apart.", "eV": {"r²SCAN+rVV10": -0.77, "CCSD(T) on a cluster": -0.93, "HSE06-D3(BJ)": -0.87, "rev-vdW-DF2": -0.69, "RPBE": 0.11, "ωB97M-V on a cluster": -0.92}, "agreement": "The slab's 3 methods with dispersion agree on the sign, and span 0.18 eV, or 23% of r²SCAN+rVV10's value. RPBE, without dispersion, has the opposite sign to r²SCAN+rVV10.", "zero_point_term_to_add_eV": {"r²SCAN+rVV10": -0.08}}, {"quantity": "desorption energy of what leaves", "definition": "The energy of the products apart less that of the path's end. It includes the surface's relaxation afterwards, and no barrier to it was searched for.", "eV": {"r²SCAN+rVV10": 0.52, "CCSD(T) on a cluster": 0.51, "HSE06-D3(BJ)": 0.53, "rev-vdW-DF2": 0.51, "RPBE": 0.22, "ωB97M-V on a cluster": 0.51}, "agreement": "The slab's 3 methods with dispersion agree on the sign, and span 0.02 eV, or 4% of r²SCAN+rVV10's value. RPBE, without dispersion, has the same sign as r²SCAN+rVV10.", "zero_point_term_to_add_eV": {"r²SCAN+rVV10": -0.05}}], "rate_constants": {"about": "log₁₀ of rates in s⁻¹ over one saddle at one site, by harmonic transition-state theory. Each takes its method's energies, and r²SCAN+rVV10's quantum vibrations of the atoms that the zero-point terms cover, with those under 50 cm⁻¹ raised to that. The spread is that of the methods with dispersion. It isn't the whole error, since tunnelling, other paths, anharmonic motion and the other atoms' entropy are left out. None is given where a barrier is too low for the theory, or from a molecule that the method binds by under 3kT. They haven't been checked against measurements, and aren't rates of growth or etching.", "tables": [{"of": "From the gas over the saddle. It's for a free site and an ideal gas at 1 Torr, and holds while adsorbed molecules mostly desorb again. None is given where they would mostly fill the site.", "rates": [{"celsius": 100, "log10_per_second": {"r²SCAN+rVV10": 3.1, "CCSD(T) on a cluster": 2.4, "HSE06-D3(BJ)": 3.3, "rev-vdW-DF2": 2.1, "RPBE": -9.9, "ωB97M-V on a cluster": 2.5}, "spread_in_decades": 1.2}, {"celsius": 200, "log10_per_second": {"r²SCAN+rVV10": 2.7, "CCSD(T) on a cluster": 2.3, "HSE06-D3(BJ)": 3.0, "rev-vdW-DF2": 2.0, "RPBE": -7.5, "ωB97M-V on a cluster": 2.3}, "spread_in_decades": 1.0}, {"celsius": 300, "log10_per_second": {"r²SCAN+rVV10": 2.6, "CCSD(T) on a cluster": 2.2, "HSE06-D3(BJ)": 2.8, "rev-vdW-DF2": 1.9, "RPBE": -5.8, "ωB97M-V on a cluster": 2.2}, "spread_in_decades": 0.9}, {"celsius": 400, "log10_per_second": {"r²SCAN+rVV10": 2.5, "CCSD(T) on a cluster": 2.1, "HSE06-D3(BJ)": 2.6, "rev-vdW-DF2": 1.9, "RPBE": -4.7, "ωB97M-V on a cluster": 2.2}, "spread_in_decades": 0.7}]}, {"of": "From the adsorbed complex over the saddle. The molecule can desorb instead, so this doesn't rank gases by how readily they react.", "rates": [{"celsius": 100, "log10_per_second": {"r²SCAN+rVV10": 4.7, "CCSD(T) on a cluster": 3.5, "HSE06-D3(BJ)": 4.4, "rev-vdW-DF2": 5.9, "RPBE": null, "ωB97M-V on a cluster": 3.1}, "spread_in_decades": 2.8}, {"celsius": 200, "log10_per_second": {"r²SCAN+rVV10": 6.5, "CCSD(T) on a cluster": 5.5, "HSE06-D3(BJ)": 6.3, "rev-vdW-DF2": 7.5, "RPBE": null, "ωB97M-V on a cluster": 5.2}, "spread_in_decades": 2.3}, {"celsius": 300, "log10_per_second": {"r²SCAN+rVV10": 7.7, "CCSD(T) on a cluster": 6.9, "HSE06-D3(BJ)": 7.5, "rev-vdW-DF2": 8.5, "RPBE": null, "ωB97M-V on a cluster": 6.6}, "spread_in_decades": 1.9}, {"celsius": 400, "log10_per_second": {"r²SCAN+rVV10": 8.5, "CCSD(T) on a cluster": 7.9, "HSE06-D3(BJ)": 8.4, "rev-vdW-DF2": 9.2, "RPBE": null, "ωB97M-V on a cluster": 7.6}, "spread_in_decades": 1.6}]}, {"of": "Backwards from the path's end over the saddle. The molecule can desorb instead, so this doesn't rank gases by how readily they react.", "rates": [{"celsius": 100, "log10_per_second": {"r²SCAN+rVV10": 3.1, "CCSD(T) on a cluster": 0.3, "HSE06-D3(BJ)": 2.0, "rev-vdW-DF2": 3.2, "RPBE": 2.0, "ωB97M-V on a cluster": 0.5}, "spread_in_decades": 2.9}, {"celsius": 200, "log10_per_second": {"r²SCAN+rVV10": 5.0, "CCSD(T) on a cluster": 2.8, "HSE06-D3(BJ)": 4.1, "rev-vdW-DF2": 5.1, "RPBE": 4.2, "ωB97M-V on a cluster": 2.9}, "spread_in_decades": 2.3}, {"celsius": 300, "log10_per_second": {"r²SCAN+rVV10": 6.3, "CCSD(T) on a cluster": 4.4, "HSE06-D3(BJ)": 5.5, "rev-vdW-DF2": 6.3, "RPBE": 5.6, "ωB97M-V on a cluster": 4.5}, "spread_in_decades": 1.9}, {"celsius": 400, "log10_per_second": {"r²SCAN+rVV10": 7.2, "CCSD(T) on a cluster": 5.6, "HSE06-D3(BJ)": 6.5, "rev-vdW-DF2": 7.2, "RPBE": null, "ωB97M-V on a cluster": 5.7}, "spread_in_decades": 1.6}]}]}, "notes": ["A separate search over sites and conformers found no product of this equation alone that lies more than 0.05 eV below this path's.", "HSE06-D3(BJ)'s exact exchange is on VASP's coarser grid (PRECFOCK = Fast). "], "states": {"about": "All of these are r²SCAN+rVV10's, unless a key names another method. An atom's number is its place in the cell, and a bonded neighbour is any atom within about 1.3 times the sum of the covalent radii, which at a saddle can be a mere contact. Energies count from the surface before the step, with any arriving gas far away. An imaginary wavenumber is from DFT's curvature along a direction that the optimiser's model gave, so its size is roughly a lower limit. Stiff vibrations are the harmonic ones above 1300 cm⁻¹, of the atoms around the reacting bonds alone. A slab's gap and edges are those of the whole thin slab at its k-points, surface states and underside included, so they aren't the material's own. Where a molecule has no bound empty level, its LUMO is a state of its box. The dipole is the whole cell's, and is positive where its positive end is on top. Bader's charges are from VASP's smooth valence density, in basins that critic2 found, and in tests lay up to 0.23 e from those of our DFT code (about 6% of Si's, and 10% of H's). ", "in_order": [{"state": "the surface before the step", "is": "a minimum", "lengths_Å": {"O117–H118": 0.99}, "stiff_vibrations_per_cm": [3372], "bonded_neighbours_Å": {"O117": "H118 0.99, Ge112 1.76", "H118": "O117 0.99"}, "bader_charges_e": {"O117": -1.32, "H118": 0.71}, "gap_eV": {"r²SCAN+rVV10": 6.47, "HSE06-D3(BJ)": 7.56}, "band_edges_from_the_vacuum_eV": {"r²SCAN+rVV10": {"highest_filled": -8.07, "lowest_empty": -1.6}, "HSE06-D3(BJ)": {"highest_filled": -8.99, "lowest_empty": -1.43}}, "dipole_e_Å": 0.05}, {"state": "the arriving gas", "is": "a molecule of TiCl₄", "lengths_Å": {"Ti119–Cl121": 2.17}, "bonded_neighbours_Å": {"Ti119": "Cl123 2.17, Cl122 2.17, Cl120 2.17, Cl121 2.17", "Cl121": "Ti119 2.17"}, "bader_charges_e": {"Ti119": 2.01, "Cl121": -0.5}, "homo_lumo_gap_eV": {"r²SCAN+rVV10": 4.08, "HSE06-D3(BJ)": 5.12}}, {"state": "the adsorbed complex", "is": "a minimum off the path, the lowest that was found with the gas whole, which may lie at another site", "energy_eV": -0.82, "lengths_Å": {"Ti119–Cl121": 2.2, "Ti119–O115": 2.2, "Cl122–H111": 2.29}, "stiff_vibrations_per_cm": [3394], "bonded_neighbours_Å": {"H111": "O108 0.97", "O115": "H116 0.97, Ge112 1.80, Ti119 2.20", "Ti119": "O115 2.20, Cl121 2.20, Cl123 2.21, Cl120 2.21, Cl122 2.23", "Cl121": "Ti119 2.20", "Cl122": "Ti119 2.23"}, "bader_charges_e": {"H111": 0.68, "O115": -1.29, "Ti119": 2.07, "Cl121": -0.51, "Cl122": -0.54, "sum over the atoms from the gas": -0.03}, "gap_eV": {"r²SCAN+rVV10": 3.43, "HSE06-D3(BJ)": 4.5}, "dipole_e_Å": -0.07, "other_bonds_since_the_reactants": "O115–Ti119 formed"}, {"state": "the path's start", "is": "a minimum", "energy_eV": -0.69, "lengths_Å": {"H118–Cl121": 2.61, "Ti119–O117": 2.07, "O117–H118": 0.98, "Ti119–Cl121": 2.28}}, {"state": "the saddle", "is": "a saddle", "energy_eV": -0.04, "lengths_Å": {"H118–Cl121": 1.46, "Ti119–O117": 1.88, "O117–H118": 1.31, "Ti119–Cl121": 2.76}, "angles_deg": {"O117–H118–Cl121": 146, "Ti119–Cl121–H118": 57, "H118–O117–Ti119": 91, "Cl121–Ti119–O117": 67}, "imaginary_wavenumber_per_cm": 615, "stiff_vibrations_per_cm": [1373], "bonded_neighbours_Å": {"O117": "Ge112 1.79, Ti119 1.88", "H118": "Cl121 1.46", "Ti119": "O117 1.88, Cl122 2.17, Cl123 2.20, Cl120 2.21, Cl121 2.76", "Cl121": "H118 1.46, Ti119 2.76"}, "bader_charges_e": {"O117": -1.21, "H118": 0.51, "Ti119": 2.09, "Cl121": -0.54}, "gap_eV": {"r²SCAN+rVV10": 3.29, "HSE06-D3(BJ)": 4.5}, "dipole_e_Å": -0.1}, {"state": "the path's end", "is": "a minimum", "energy_eV": -0.77, "lengths_Å": {"H118–Cl121": 1.33, "Ti119–O117": 1.77, "O117–H118": 4.7, "Ti119–Cl121": 5.93}, "stiff_vibrations_per_cm": [2328], "bonded_neighbours_Å": {"O117": "Ge112 1.76, Ti119 1.77", "H118": "Cl121 1.33", "Ti119": "O117 1.77, Cl122 2.18, Cl120 2.18, Cl123 2.20", "Cl121": "H118 1.33"}, "bader_charges_e": {"O117": -1.14, "H118": 0.42, "Ti119": 2.08, "Cl121": -0.44}, "gap_eV": {"r²SCAN+rVV10": 3.7, "HSE06-D3(BJ)": 4.87}, "dipole_e_Å": -0.24}, {"state": "the surface after the step", "is": "a minimum", "lengths_Å": {"Ti119–O117": 1.76}, "bonded_neighbours_Å": {"O117": "Ge112 1.76, Ti119 1.76", "Ti119": "O117 1.76, Cl122 2.18, Cl120 2.19, Cl123 2.20"}, "bader_charges_e": {"O117": -1.14, "Ti119": 2.08}, "gap_eV": {"r²SCAN+rVV10": 3.84, "HSE06-D3(BJ)": 5.22}, "band_edges_from_the_vacuum_eV": {"r²SCAN+rVV10": {"highest_filled": -8.24, "lowest_empty": -4.39}, "HSE06-D3(BJ)": {"highest_filled": -9.16, "lowest_empty": -3.94}}, "dipole_e_Å": -0.15}, {"state": "the leaving gas", "is": "a molecule of HCl", "lengths_Å": {"H118–Cl121": 1.28}, "stiff_vibrations_per_cm": [2969], "bonded_neighbours_Å": {"H118": "Cl121 1.28", "Cl121": "H118 1.28"}, "bader_charges_e": {"H118": 0.28, "Cl121": -0.28}, "homo_lumo_gap_eV": {"r²SCAN+rVV10": 7.8, "HSE06-D3(BJ)": 8.31}}]}, "structures": {"about": "Positions in Å of the reacting groups and the atoms that hold them, with the vacuum along +z. The slab is periodic in its plane, so two bonded atoms may be printed a cell apart. The minima and saddles are r²SCAN+rVV10's.", "the path's start": "Ge112 1.51 11.73 15.42; O117 0.02 12.69 15.82; H118 0.12 13.61 15.50; Ti119 -1.86 12.10 16.47; Cl120 -1.14 10.08 15.66; Cl121 -2.03 14.36 16.78; Cl122 -2.08 11.50 18.54; Cl123 -3.79 11.97 15.42", "the saddle": "Ge112 1.63 11.50 15.39; O117 0.12 12.02 16.19; H118 -0.33 13.22 16.47; Ti119 -1.57 11.27 16.54; Cl120 -1.05 9.28 15.73; Cl121 -1.49 14.00 16.92; Cl122 -1.95 10.90 18.64; Cl123 -3.43 11.68 15.44", "the path's end": "Ge112 1.95 11.25 15.28; O117 0.70 11.09 16.50; H118 0.06 15.59 15.32; Ti119 -0.89 10.32 16.60; Cl120 -0.79 8.54 15.33; Cl121 -0.76 16.23 16.15; Cl122 -1.28 9.76 18.67; Cl123 -2.44 11.69 15.85"}, "run_times": ["search for the lowest product with the learned potential PET-MAD and D3(BJ), 5 runs (117 to 123 atoms): 473 to 731 s each on 16 vCPUs (AMD EPYC, Intel Xeon).", "first guesses at the step's saddles with the learned potential PET-MAD and D3(BJ), 5 runs (117 to 123 atoms): 283 to 588 s each on 16 vCPUs (AMD EPYC, Intel Xeon).", "relaxations with a learned potential, and not DFT, 6 runs (115 to 123 atoms): 24 to 51 s each on one shared H100.", "checks of the proposed structures with the learned potential PET-MAD and D3(BJ), 6 runs (117 to 123 atoms): 31 to 352 s each on 8 vCPUs (AMD EPYC, Intel Xeon).", "search for the step's paths with the learned potential PET-MAD and D3(BJ) (123 atoms): 4,969 s on 16 vCPUs (AMD EPYC).", "searches for saddles and their ends with a learned potential, and not DFT, 3 runs (123 atoms): 37 to 368 s each on one shared H100.", "single points of a molecule or a capped cluster in HSE06-D3(BJ), ωB97M-V, r²SCAN+rVV10, in a triple-zeta basis, in PySCF, 7 runs (2 to 12 atoms): 9 to 176 s each on 8 vCPUs (Intel Xeon).", "CCSD(T) of a molecule or a capped cluster in a triple-zeta basis, with MP2 in a quadruple-zeta one, in PySCF, 3 runs (2 to 7 atoms): 7 to 113 s each on 8 vCPUs (Intel Xeon).", "CCSD(T) of a molecule or a capped cluster in a triple-zeta basis, with MP2 in a quadruple-zeta one, in PySCF, 4 runs (10 to 12 atoms): 529 to 1,374 s each on 16 vCPUs (AMD EPYC, Intel Xeon)."]}